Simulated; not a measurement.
{"formula": "Ba3Pt2Sb4", "space_group": "C2/m", "property": "optical response and colour of a metal", "method": {"name": "r²SCAN+rVV10", "program": "dft", "known_error": "In our tests on 21 metals, its reflectance near 633 nm missed the measured one by 4 percentage points in the median, but by 19 to 28 in copper, TiN and AuAl₂, and in an earlier test by 38 in VN."}, "notes": ["The spectrum is that of independent particles, without local fields or spin–orbit coupling. The free electrons' damping isn't calculated, but taken as 0.1 eV. The transitions between bands are smeared by 0.1 eV, and their lifetimes, which would smooth peaks and dips, are left out.", "A reflectance is a flat surface's at normal incidence, and the colour is that of its mirror reflection in daylight. They and ε are means over polarisations. The film is free-standing and has that mean ε, and the sunlight is AM1.5G. The sphere is far smaller than the wavelength, and a value for a range is a mean over photon energy. The dip is the lowest clear local minimum from 390 to 750 nm, and its place is only rough.", "The lowest plasmon is taken as the first energy at which ε₁ rises through zero with an ε₂ under 2, or under 5 if that zero is sharp. The strongest peak of energy loss can lie far higher. Over 8 eV ε₁ often grazes zero, so the plasmon can be many eV wide, and another zero could have counted. Its energy hasn't been tested against measurement."], "structure": {"cell": {"a": 12.614, "b": 4.781, "c": 9.571, "beta": 110.67}, "sites": [["Ba", "2a", 0, 0, 0], ["Ba", "4i", 0.3888, 0, 0.3228], ["Pt", "4i", 0.3179, 0, 0.6673], ["Sb", "4i", 0.1303, 0, 0.4066], ["Sb", "4i", 0.282, 0, 0.9241]], "relaxed_in": "r²SCAN+rVV10", "starting_structure": "a calculated one from the Alexandria database"}, "values": {"unscreened_plasma_energy_of_free_electrons_eV": 2.33, "least_unscreened_plasma_energy_over_polarisations_eV": 1.67, "polarisation_of_plasmon_and_onset": "in the direction in which the crystal conducts best", "lowest_plasmon_eV": 11.49, "interband_onset_eV": null, "reflectance_percent": {"450 nm": 44, "550 nm": 40, "633 nm": 44, "650 nm": 44}, "permittivity_at_633_nm": {"ε1": 2.5, "ε2": 13}, "dip_in_reflectance": {"wavelength_nm": 530, "reflectance_percent": 40}, "interband_ε2": {"0.5 eV": 33, "0.75 eV": 33, "1 eV": 22, "1.25 eV": 17, "1.5 eV": 15, "2 eV": 12, "3 eV": 13, "5 eV": 6.8}, "colour_CIELAB": {"L*": 70, "a*": 4, "b*": -3, "C*": 5}, "sunlight_absorbed_by_an_opaque_piece_percent": 54, "daylight_through_a_10_nm_film_percent": 36, "width_of_hyperbolic_range_eV": 0.0, "absorption_of_a_small_sphere_in_water_um2_per_um3": {"400 to 700 nm": 15, "700 to 1350 nm": 6.6}, "mean_interband_ε2_from_800_to_2500_nm": 23}, "ground_state": {"method": "r²SCAN+rVV10", "program": "dft", "energy_above_hull_meV_per_atom": 61, "magnetic_order": "none"}, "notes_on_the_results": {"notes": ["The free electrons' plasma energy is 2.33 eV (3.0 along b, 2.2 at 3° from c and 1.7 nearly perpendicular to the bc plane). The plasmon is given for light polarised in the direction in which the crystal conducts best. That polarisation's ε₁ first rises through zero at 0.73 eV, but with an ε₂ of 27 that is too damped to count as a plasmon. The lowest zero that is sharp, or has little loss, is the plasmon at 11.49 eV.", "Up to 8 eV, the mean ε₂ of the transitions between bands has a local peak of 14 at 2.8 eV. For light polarised in the direction in which the crystal conducts best, the ε₂ of the transitions between bands is already over 1 at 0.3 eV, the lowest energy that is looked at, so no onset is given. A clear window, in which it stays under 1 just above the plasmon, is looked for only where the plasmon lies under 5 eV.", "At 633 nm, by axis, ε is −2.1 + 15i at 30° from c, 1.3 + 16i along b and 8.3 + 8.3i at 50° from a. Depending on the polarisation, the reflectance runs from 32 to 51%, a contrast of 20 points by the unrounded values.", "The absorption of a small sphere of it in water has no strong, clear peak between 0.5 and 5 eV, but rises to 61 μm² per μm³ by 5 eV. The sphere's plasmon needs ε₁ near −3.5 and a small ε₂.", "From 2.69 eV to 5.55 eV, ε₁ is negative for one polarisation and positive for another, and that is the widest of several such stretches. But to count as hyperbolic it has to be larger in size than ε₂ in both, and no such range is 0.05 eV wide. Within that stretch it comes nearest at 3.25 eV, where ε is −3.6 + 8.8i at 3° from c and 3.0 + 7.3i nearly perpendicular to the bc plane.", "The remaining notes are on the crystal's structure and ground state.", "Another structure of this formula, one from Alexandria in space group C2/m too but with its atoms arranged differently, lies 42 meV per atom below the crystal."]}, "run_times": {"this_property": ["r²SCAN+rVV10 single point with independent-particle optics (9 atoms, 240 k-points, 162 bands, k·p interpolation between the k-points): 77 s on 16 vCPUs (Intel Xeon)."]}}